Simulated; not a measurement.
{"formula": "In2GeTe6", "space_group": "C2/c", "property": "point defect", "of": {"defect": "Ge vacancy"}, "method": {"name": "r²SCAN+rVV10 supercell at one k-point, searched from several starting structures in PBEsol, corrected for its size, and set against HSE06's band edges", "program": "VASP 6.6.1, with our DFT code for the band edges and the permittivity, and pydefect 0.10.1 for the correction"}, "notes": ["Charges from +2 to −2 were calculated, in a supercell of 54 atoms whose images lie 12.6 Å apart. There, at one mean-value k-point, away from Γ, VASP relaxed eleven defect structures with PBEsol, and then, with r²SCAN+rVV10, the best at each charge that the defect held. A relaxation stops, often at its first step in the second functional, once it is predicted to gain under 4 meV more in the first or 8 meV in the second, and that gain is counted. One that runs out of steps may have up to 50 meV left. The size correction (after Kumagai and Oba) uses a static permittivity taken as 15 to 40 by axis. In our DFT code's perturbation theory with r²SCAN a polar vibration is too near zero in frequency to fix the permittivity, and that vibration is taken as real and very soft.", "The remaining notes are on the crystal's structure and ground state.", "Without spin–orbit coupling, a narrow gap in r²SCAN+rVV10 of a compound of Sb, Te, Hg or Tl can be too wide as well as too narrow."], "caution": "Some of these results are doubtful; see the notes after them.", "values": {"stable_charges": null, "transition_levels": null, "formation_energy_with_fermi_level_at_valence_band_top_eV": null, "formation_energy_with_fermi_level_in_mid_gap_eV": null}, "structure": {"cell": {"a": 14.448, "b": 13.701, "c": 7.856, "beta": 119.39}, "sites": [["In", "8f", 0.2032, 0.1089, 0.453], ["Ge", "4e", 0, 0.3569, 0.25], ["Te", "8f", 0.082, 0.058, 0.6351], ["Te", "8f", 0.12, 0.4497, 0.5709], ["Te", "8f", 0.1386, 0.2649, 0.1845]], "relaxed_in": "r²SCAN+rVV10", "starting_structure": "a calculated one from the Alexandria database"}, "ground_state": {"method": "r²SCAN+rVV10", "program": "our DFT code", "energy_above_hull_meV_per_atom": 119, "magnetic_order": "none"}, "notes_on_the_results": {"notes": ["The band edges are HSE06's, by our DFT code, 1.2 eV apart. Aligned by the mean electrostatic potential, HSE06's valence-band top lies 0.21 eV below r²SCAN+rVV10's, and its conduction-band bottom 0.15 eV above r²SCAN+rVV10's, whose gap is 0.89 eV with the supercell's settings. These values leave out spin–orbit coupling, which hardly changes the ground state's gap. Unless it is said below, a deep level stays put while those edges move, so its depth changes by that edge's shift.", "The defect's levels aren't settled, since at a charge of +2, 0, −1 and −2 the whole cell rearranged. Started from the same rearrangement, the perfect supercell gains nothing that matters in PBEsol, so the rearrangement is the defect's own, and reaches too far for this cell.", "These further numbers aren't settled. States at a charge of +2, 0, −1 and −2 aren't counted, since the whole cell rearranged. If they are counted, then by r²SCAN+rVV10's own states, at +2, 0, −1 and −2, (+2/0) lies 0.02 eV above the valence-band top, (0/−2) lies 0.25 eV below the conduction-band bottom and the uncounted state at a charge of −1 misses being stable by 0.63 eV. The formation energy in mid-gap is then −0.53 eV, under the conditions of growth that favour the defect most."], "on_the_method": {"known_error": "This sort of defect wasn't checked systematically, but donors' levels deeper than 0.1 eV were 0.4 eV from measured ones on average, and anion vacancies' 0.6 eV; formation energies were 0.5 eV off for Schottky and Frenkel pairs, nearly all in halides, and a like calculation of neutral oxygen vacancies was 0.8 eV off."}}, "run_times": {"this_property": ["Our DFT code, r²SCAN single point (18 atoms, 18 k-points): 27 s on 4 vCPUs (AMD EPYC).", "Our DFT code, r²SCAN single point (18 atoms, 75 k-points): 16 s on 16 vCPUs (AMD EPYC).", "Our DFT code, r²SCAN single point with band energies, 3 runs (18 atoms, 36 k-points): from 13 s (bands at 15 k-points) to 37 s (bands at 84 k-points) on 16 vCPUs (AMD EPYC), summing to 77 s.", "Our DFT code, HSE06 single point with band energies (18 atoms, 18 k-points, bands at 9 k-points): 6.2 min on 32 vCPUs (Intel Xeon).", "Our DFT code, r²SCAN single point with band energies (18 atoms, 36 k-points, bands at 4 k-points): 43 s on 4 vCPUs (Intel Xeon Platinum 8488C).", "Our DFT code, r²SCAN DFPT Γ-point phonons, permittivity and Born charges with their ground state (18 atoms, 36 k-points, 150-point k-mesh for the density and further k-points of its own for the field's response): 18 s on one H100 GPU.", "Our DFT code, r²SCAN DFPT Γ-point phonons with their ground state (18 atoms, 144 k-points): 12 s on one H100 GPU.", "pydefect, finite-size charge corrections, 12 runs: 1 to 3 s each on 4 vCPUs, summing to 22 s.", "Its runs, timed or not, include those on the perfect crystal, and any on an element, but not those behind its hull of competing phases."]}}